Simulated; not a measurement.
{"material": "amorphous Sn₄₃Ge₂₉In₂₈ oxide", "nominal_atomic_percent": {"Ge": 10.14, "In": 9.79, "O": 65.03, "Sn": 15.03}, "how_its_cells_were_made": "The learned potential PET-MAD-S 1.6 cooled 6 melts of about 101 atoms (starting temperature 3400 to 4000 K) at 74 to 89 K/ps, with its pressure corrected to DFT's, to 45% of their starting temperature, and then to 300 K in a few ps. VASP, in r²SCAN+rVV10 without spin, then relaxed each glass's atoms and volume at 0 K. Springs kept the hot anions from pairing. So fast a quench leaves more disorder than a real glass has, and the composition may really crystallise or unmix.", "cell": "Number 5 of 6. One cell's values scatter about the glass's.", "atoms_in_the_cell": {"Ge": 11, "In": 10, "O": 67, "Sn": 15}, "structure": {"method": "A learned potential's quench, last relaxed in r²SCAN+rVV10 by our DFT code.", "cubic_cell_side_angstrom": 11.025, "positions_angstrom": {"Ge": [[3.61, 7.16, 2.2], [5.8, 6.41, 4.61], [0.58, 7.52, 2.9], [7.88, 8.86, 2.06], [10.84, 0.0, 8.71], [1.43, 4.49, 10.34], [6.32, 1.07, 5.35], [5.84, 10.27, 7.99], [9.73, 1.28, 5.85], [9.25, 4.07, 0.69], [2.49, 4.14, 7.37]], "In": [[8.43, 8.22, 9.26], [2.86, 4.11, 2.37], [8.18, 2.17, 8.77], [5.93, 5.54, 8.07], [7.73, 3.91, 6.09], [0.62, 7.99, 10.24], [3.86, 7.0, 9.89], [5.91, 4.52, 0.55], [9.98, 10.43, 3.46], [4.56, 9.19, 4.3]], "O": [[8.82, 10.35, 1.69], [5.59, 5.92, 10.1], [0.64, 8.4, 1.33], [4.74, 3.03, 1.62], [6.66, 3.53, 7.93], [2.97, 0.93, 1.74], [2.45, 2.56, 6.68], [5.92, 8.0, 5.42], [4.23, 6.98, 3.91], [5.32, 0.46, 0.99], [9.0, 7.51, 2.07], [9.63, 2.45, 1.41], [0.23, 1.0, 10.08], [4.38, 6.96, 7.83], [1.37, 3.98, 8.7], [1.98, 6.46, 2.61], [5.29, 2.92, 10.17], [6.57, 1.94, 3.82], [6.67, 6.21, 3.16], [4.07, 4.18, 8.12], [8.28, 9.28, 3.98], [5.16, 1.98, 6.26], [7.9, 6.3, 8.25], [4.16, 5.55, 1.61], [4.19, 7.99, 0.67], [10.39, 10.64, 5.56], [4.87, 9.63, 9.67], [8.36, 6.73, 5.23], [4.2, 10.37, 7.36], [1.13, 3.28, 3.29], [3.43, 1.22, 9.31], [2.31, 8.23, 8.77], [1.96, 6.17, 10.47], [7.36, 8.74, 0.16], [1.95, 0.29, 4.51], [3.02, 8.85, 5.66], [0.64, 9.09, 3.77], [6.9, 8.88, 8.0], [0.81, 8.04, 6.39], [8.38, 0.8, 10.26], [3.6, 2.81, 3.9], [9.23, 3.64, 7.58], [0.23, 0.23, 1.9], [4.91, 0.12, 4.33], [10.65, 6.57, 4.05], [10.13, 4.82, 2.14], [7.98, 1.77, 6.09], [8.36, 3.96, 10.16], [6.33, 0.83, 8.58], [8.82, 4.22, 4.34], [9.75, 0.92, 7.68], [1.3, 10.65, 7.73], [5.98, 5.18, 5.83], [9.88, 6.9, 10.0], [9.38, 1.33, 3.96], [10.26, 9.54, 9.5], [10.71, 4.42, 10.57], [9.3, 8.53, 7.0], [7.75, 4.66, 1.51], [6.13, 9.09, 2.42], [2.06, 9.87, 10.71], [2.37, 3.43, 0.36], [3.17, 9.0, 2.67], [10.83, 5.84, 7.51], [2.31, 5.49, 6.26], [10.96, 2.53, 5.46], [6.68, 10.52, 6.17]], "Sn": [[2.98, 10.27, 8.95], [10.17, 3.08, 3.38], [9.49, 5.19, 8.85], [1.89, 10.21, 1.66], [4.85, 1.47, 2.89], [1.25, 9.88, 5.68], [5.0, 2.36, 8.2], [5.56, 9.55, 0.52], [10.19, 6.95, 6.08], [9.84, 0.64, 0.47], [7.71, 8.76, 5.87], [2.66, 7.34, 6.91], [3.9, 1.86, 0.12], [8.64, 5.9, 3.19], [1.93, 2.21, 4.84]]}}, "density": {"method": "The volume that VASP's r²SCAN+rVV10 gave after the learned potential's quench.", "known_error": "It was 4% from the measured density (root mean square) in 45 oxide glasses and dense films.", "g_per_cm3": 5.95}, "thermal_conductivity": {"method": "Calculated by the harmonic theory of Allen and Feldman, in r²SCAN+rVV10 without spin, by our plane-wave PAW DFT code. That relaxed the cell's atoms again at its volume, to 0.003 eV/Å, and found its force constants by perturbation theory, at 500 eV and Γ. They were interpolated to 4×4×4 wavevectors, with the long-ranged forces of the Born charges. A mode's diffusivity sums its couplings to the others by the heat flux, and we gave that sum's delta function a Gaussian's standard deviation of 1.1 meV, which is four spacings of the lower half of the modes. The modes have Bose–Einstein statistics, and the structure is frozen at every temperature. Anharmonicity, the long free paths of sound waves, any electrons' heat and a film's interfaces are left out.", "known_error": "It usually reads low, and it failed its check on films. For about 55 bulk oxide glasses at room temperature, it gave a median 0.8 of the measured value, and 0.65 to 1.1 for eight in ten. About a quarter of those were measured as diffusivities, which we multiplied by our own heat capacities. For 19 oxide and nitride films the median was 0.8 too, but that range was 0.5 to 1.6, and it predicted the changes between one laboratory's films no better than assuming none. In–Zn and In–Ga–Zn oxides read 0.45 to 0.75, and no oxide of Hf or Zr could be checked. Other temperatures are nearly unchecked, and the cold values can be much lower still, as Si₃N₄'s was at 100 K.", "at_300_k_w_per_m_k": 0.685, "along_x_y_and_z_at_300_k_w_per_m_k": [0.674, 0.632, 0.749], "by_temperature_w_per_m_k": {"100 K": 0.385, "150 K": 0.504, "200 K": 0.586, "250 K": 0.643, "300 K": 0.685, "400 K": 0.737, "500 K": 0.766, "600 K": 0.784}}, "dielectric_response": {"method": "Perturbation theory in r²SCAN+rVV10 by our DFT code, on a shifted 2×2×2 mesh, with the ions' part from the harmonic modes at Γ. One soft mode can dominate that part in a cell.", "known_error": "These weren't themselves checked against measurements. In 356 oxide cells both constants were a median 2% above those of a method in VASP, whose static constant erred by about 25% against measured oxides. That one was 1.6 to 1.8 times too high for five of nine films with much La or Zr, and only 0.4 to 0.6 of the four highest measured constants, those of Nb₂O₅, SrTa₂O₆, LaLuO₃ and a bismuth borate.", "electronic_dielectric_constant": 3.92, "static_dielectric_constant": 12.4, "mean_born_charges_e": {"Ge": 3.6, "In": 3.36, "O": -1.98, "Sn": 3.98}}, "run_times": ["r²SCAN+rVV10 relaxation, perturbation theory with a field and Allen–Feldman sums in our DFT code (103 atoms): 729 s on 16 vCPUs (AMD EPYC)."]}